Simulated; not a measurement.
{"formula": "GeSi2O6", "space_group": "C2/c", "property": "point defect", "of": {"defect": "N on O's site", "site": ["O", "8f", 0.1092, 0.297, 0.1539]}, "method": {"name": "r²SCAN supercell at one k-point, searched from several starting structures in PBEsol, corrected for its size, and set against HSE06's band edges", "program": "VASP 6.6.1, with our DFT code for the band edges and the permittivity, and pydefect 0.10.1 for the correction", "known_error": "Twenty-four acceptors' levels were 0.26 eV from measured ones on average, and mostly too deep; formation energies were 0.5 eV off for Schottky and Frenkel pairs, nearly all in halides, and a like calculation of neutral oxygen vacancies was 0.8 eV off."}, "notes": ["N₂ and O₂ are taken as no richer than at 1000 K and 1 bar, and all else is at 0 K.", "The remaining notes are on the crystal's structure and ground state.", "The gap in r²SCAN is typically 20 to 30% too narrow, by our tests."], "caution": "Some of these results are doubtful; see the notes after them.", "values": {"host_band_gap_eV": 6.63, "stable_charges": [0, -1], "further_charges_may_be_stable": true, "transition_levels": [{"charges": "0/-1", "above_valence_band_eV": 3.56, "below_conduction_band_eV": 3.07}], "formation_energy_with_fermi_level_at_valence_band_top_eV": {"0": 3.12, "-1": 6.68}, "formation_energy_with_fermi_level_in_mid_gap_eV": 3.12, "growth_for_these_energies": {"favours_the_defect": "most", "chemical_potentials_from_elements_at_0_K_eV": {"N": -1.03, "O": -2.73}, "in_equilibrium_with": ["the phases into which the crystal would decompose, in its place", "elemental Ge", "N₂ gas at 1000 K and 1 bar", "solid GeO₂ from the Materials Project"]}, "unpaired_electrons": {"0": 1, "-1": 0}, "capture_of_a_carrier": {"charge_before": -1, "captures": "hole", "zero_phonon_line_eV": 3.56, "relaxation_energy_eV": 1.17, "mean_phonon_energy_meV": 91, "huang_rhys_factor": 12.9, "classical_barrier_to_nonradiative_capture_eV": 1.22, "emission_peak_if_radiative_eV": 2.39, "emission_width_at_300_K_eV": 0.79}}, "structure": {"cell": {"a": 10.458, "b": 10.718, "c": 5.202, "beta": 120.38}, "sites": [["Ge", "4e", 0, 0.2088, 0.25], ["Si", "8f", 0.2117, 0.4201, 0.2928], ["O", "8f", 0.1145, 0.1161, 0.5543], ["O", "8f", 0.1092, 0.297, 0.1539], ["O", "8f", 0.1745, 0.4807, 0.5319]], "relaxed_in": "r²SCAN", "starting_structure": "a calculated one from the Alexandria database"}, "ground_state": {"method": "r²SCAN", "program": "our DFT code", "energy_above_hull_meV_per_atom": 42, "magnetic_order": "none"}, "notes_on_the_results": {"notes": ["Charges from +1 to −1 were calculated, in a supercell of 72 atoms whose images lie 10.5 Å apart. There, at one mean-value k-point, away from Γ, VASP relaxed eleven defect structures with PBEsol, and then, with r²SCAN, the best at each charge that the defect held. A relaxation stops, often at its first step in the second functional, once it is predicted to gain under 4 meV more in the first or 8 meV in the second, and that gain is counted. One that runs out of steps may have up to 50 meV left. The size correction (after Kumagai and Oba) uses a static permittivity of 3.7 to 5.1 by axis. Of three sites it is on the one that is lowest at a charge of −1, by 0.04 and 0.24 eV in PBEsol. Its other charges were started only there, and on another site its levels may differ.", "Aligned by the mean electrostatic potential, HSE06's valence-band top lies 0.87 eV below r²SCAN's, and its conduction-band bottom 0.35 eV above r²SCAN's, whose gap is 5.41 eV with the supercell's settings. Unless it is said below, a deep level stays put while those edges move, so its depth changes by that edge's shift.", "At a charge of −1, it has 1 Si at 1.63 Å and 1 Ge at 1.73 Å, where O had 1 Si at 1.62 Å and 1 Ge at 1.74 Å. At a charge of 0, with one unpaired electron and 82% of the atoms' spin on one N, it has 1 Si at 1.71 Å and 1 Ge at 1.82 Å, where O had 1 Si at 1.62 Å and 1 Ge at 1.74 Å. At a charge of +1, it has 1 Si at 1.73 Å and 1 Ge at 1.86 Å, where O had 1 Si at 1.62 Å and 1 Ge at 1.74 Å.", "These energies put the crystal 42 meV per atom above its competing phases of other formulas, so it is taken as level with them, which narrows the chemical potentials' range or fixes them.", "At a charge of −1 the defect can capture a hole from the valence-band top, which frees 3.56 eV. The atoms then move, by 1.6 amu^½ Å in mass-weighted distance, and give 1.17 eV to phonons, so the emission peaks at 2.39 eV. Of that relaxation, 0.37 eV is the correction for the cell's size, mostly for the ions' polarisation beyond it. The motion and its forces are only those within the cell. By the forces that set off that motion, the phonons' mean energy is 91 meV, and so the Huang–Rhys factor is 13. That makes the band 0.77 eV wide at half its height in the cold, and 0.79 eV at 300 K. The two states' parabolas cross 1.2 eV up, which is the classical barrier to capture without light. Any error in HSE06's gap passes into these energies. Stiff modes rule the phonons' mean energy, so the Huang–Rhys factor is a lower bound. The hole is taken from its band's edge, though by this method it first traps itself in this crystal, by 0.71 eV, which would lower the zero-phonon line by as much. In our tests in GaN, this method's emission peaks were 0.15 to 0.9 eV too low.", "At a charge of +1, but for the move of the valence-band top to HSE06's, holes are bound hardly more deeply than in the perfect crystal, if at all, and may lie on the host. So that charge isn't counted. Whether a charge more positive than 0 is stable isn't known, since that turns on an energy that this method can't give.", "These numbers aren't settled, and are only for information. With the Fermi level at the valence-band top, the formation energy came out at 3.06 eV at a charge of +1. Counted from the valence-band top, the runs put the level (+1/0) at 0.06 eV.", "Only the nearest neighbours are listed, so longer bonds may be left out. HSE06 often makes so wide a gap too narrow, by a few tenths of an eV or, in the widest, by over 2 eV, so levels may lie further from one edge or both than is given, and one just inside the true gap may be missed. The edges' error also passes into the formation energies of charged states, and of those with a shallow or localised carrier.", "The remaining notes are on the crystal's structure and ground state.", "The crystal's relaxation moved far from the starting structure."]}, "run_times": {"this_property": ["Our DFT code, r²SCAN single point (18 atoms, 45 k-points): 8 s on 4 vCPUs (Intel Xeon 6975P-C).", "Our DFT code, HSE06 single point (18 atoms, 24 k-points): 36 s on 16 vCPUs (AMD EPYC).", "Our DFT code, r²SCAN single point with band energies (18 atoms, 90 k-points, bands at 4 k-points): 16 s on 4 vCPUs (AMD EPYC).", "Our DFT code, r²SCAN DFPT Γ-point phonons, permittivity and Born charges with their ground state (18 atoms, 45 k-points, further k-points of its own for the field's response): 29 s on 16 vCPUs (AMD EPYC).", "pydefect, finite-size charge corrections, 11 runs: 2 to 3 s each on 4 vCPUs, summing to 26 s.", "Its runs, timed or not, include those on the perfect crystal, and any on an element, but not those behind its hull of competing phases."]}}